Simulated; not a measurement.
{"formula": "FePd2Se2", "space_group": "Ibam", "property": "dilute substitutional solute", "of": {"solute": "S"}, "method": {"name": "r²SCAN supercell, relaxed in a fixed cell and corrected for its strain", "program": "dft", "known_error": "In pure non-magnetic metals, plain r²SCAN missed 22 measured heats of solution by 0.13 eV on average and up to 0.5, 32 changes of volume by 0.6 Å³ and up to 3.8, with transition metals' the worst, and 18 bindings with a vacancy by 0.07 eV and up to 0.2, and all three heats at saturation were 0.3 to 0.7 eV too high; no compound was checked; no magnet was checked in this functional."}, "notes": ["One atom of S took the place of one of Se or Pd or Fe in an antiferromagnetic supercell of 60 atoms that repeats every 10.0 Å, and the atoms were relaxed in the fixed cell. Each of five unlike sites was calculated.", "The remaining notes are on the crystal's structure and ground state.", "r²SCAN can give a metal moments that are too large, or that the real one lacks, and can choose the wrong order."], "caution": "The crystal's structure or ground state is in some doubt; see the notes after the results.", "structure": {"cell": {"a": 6.147, "b": 10.888, "c": 4.985}, "sites": [["Fe", "4a", 0, 0, 0.25], ["Pd", "8j", 0.1249, 0.3907, 0], ["Se", "8j", 0.2185, 0.1453, 0]], "relaxed_in": "r²SCAN", "starting_structure": "a calculated one from the Materials Project"}, "values": {"replaces": "Se", "heat_of_solution_from_its_element_eV": -0.68, "chemical_potential_of_the_replaced_atom_for_that_heat_from_its_element_eV": -0.63, "heat_of_solution_at_saturation_eV": 0.23, "change_of_volume_Å3_per_solute_atom": -3.1}, "ground_state": {"method": "r²SCAN", "program": "dft", "energy_above_hull_meV_per_atom": 90, "magnetic_order": "antiferromagnetic"}, "notes_on_the_results": {"notes": ["Its heat of solution on Se is −0.68 eV, counted from orthorhombic S₈ (space group Fddd), so dissolving it gives off heat. By these energies the host lies above a mixture of other phases, and so can't grow in equilibrium. The conditions that those would set stand in for its growth, with a chemical potential, counted from the element at 0 K, of −0.63 eV for Se. The heat would be −0.67 eV on Se, 1.17 eV on Pd, 1.30 eV on Pd and 1.47 eV on Fe. At saturation the heat on Se is 0.23 eV, with chemical potentials, counted from the elements at 0 K, of −0.91 eV for S and −0.63 eV for Se, in equilibrium with solid FeSe from the Materials Project and solid FeS from the Materials Project. The higher the heat at saturation, the less dissolves. The host lies 90 meV per atom above its competing phases of other formulas, and is taken as level with them for the chemical potentials, which is a convention: setting them by the host and some of those phases could move a heat by many times that much.", "With the S on Se, relaxing moves the nearest atoms: 2 Fe by 0.06 Å inwards; 4 Pd by between 0.12 Å inwards and 0.01 Å outwards. The S ends 0.13 Å off the site, and as nearest neighbours has 2 Fe at 2.27 Å and 5 Pd at 2.43 to 2.88 Å. By the cell's stress and the host's bulk modulus, each atom of S would shrink the crystal by 3.1 Å³, or 19% of a mean atom's volume. The S has next to no moment.", "On Se the S would change the volume by −3.7 Å³, and has 2 Fe at 2.29 Å and 4 Pd at 2.38 to 2.72 Å. On Pd it would change the volume by +10.3 Å³, ends 0.94 Å off the site, and has 1 Se at 2.25 Å and 3 Pd at 2.36 to 2.50 Å. On Pd it would change the volume by +12.1 Å³, ends 1.00 Å off the site, and has 1 Fe at 2.32 Å, 3 Pd at 2.36 to 2.55 Å and 1 Se at 2.66 Å. On Fe it would change the volume by +12.2 Å³, ends 0.88 Å off the site, and has 2 Pd at 2.34 Å, 2 Fe at 2.38 to 2.50 Å and 2 Se at 2.51 to 2.67 Å.", "No site between the atoms was calculated. Each cell was relaxed again after the S had been pushed 0.3 Å off its place, so that no symmetry could hold it. That gained no more than 0.02 eV. A lower form may still have been missed. Zero-point motion and the entropy of vibrations are left out.", "The remaining notes are on the crystal's structure and ground state.", "In its magnetic order, a distortion strains the crystal by up to 0.5% and shifts atoms by up to 0.06 Å, which is averaged out in the structure that is given."]}, "run_times": {"this_property": ["Choice of a supercell: 2 s on 16 vCPUs (Intel Xeon).", "r²SCAN single point, 8 runs (spin-polarised): from 2.8 min (20 atoms, 450 k-points) to 25 min (60 atoms, 150 k-points) on 16 vCPUs, summing to 2.0 h.", "r²SCAN relaxation in a fixed cell, 15 runs (60 atoms, 18 k-points, spin-polarised): from 3.2 min (6 steps) to 15 min (11 steps) on 16 vCPUs, summing to 1.8 h.", "Together these used 61 vCPU-hours.", "Its runs, timed or not, include those on the perfect crystal, but not any shared ones behind its elements' energies and its competing phases."]}}